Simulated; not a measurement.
{"formula": "K4Tl2S5", "space_group": "P-1", "property": "relaxed structure and formation energy", "method": {"name": "r²SCAN+rVV10", "program": "dft"}, "notes": ["A learned potential took the relaxation's first steps, and DFT finished it. No distortion of lower symmetry was looked for, except any that an order of spins or orbitals brings, so the crystal may be unstable against one.", "The values with spin–orbit coupling rest on a further run, with no atom moved. All the others leave it out.", "The hull is built from a list of measured and predicted phases of these elements, in the same method. Most of those were relaxed by a learned potential and then loosely by DFT, which in a few left the potential's cell as it was.", "Without spin–orbit coupling, which lowers free atoms of Tl, Pb, Bi and Po, the cohesive energy is too high.", "A label such as K1 counts that element's sites, in the structure's order.", "The formation energy is relative to bcc K, hcp Tl and orthorhombic S₈.", "Our list of phases has no other structure of this formula, so none was compared.", "The gap in r²SCAN+rVV10 is typically 20 to 30% too narrow, by our tests."], "values": {"formation_energy_eV_per_atom": -0.962, "energy_above_hull_meV_per_atom": 4, "cohesive_energy_eV_per_atom": 3.12, "band_gap_eV": 1.75, "gap_is_direct": true, "least_direct_gap_eV": 1.75, "density_g_per_cm3": 3.74, "volume_Å3_per_atom": 29.26, "magnetic_order": "none", "formation_energy_with_spin_orbit_eV_per_atom": -0.959, "band_gap_with_spin_orbit_eV": 1.76, "least_direct_gap_with_spin_orbit_eV": 1.76, "dimensions_of_bonding": 3, "is_polar": false, "nearest_neighbours_Å": {"Tl–S": 2.43, "K–S": 3.01}, "neighbours": {"K1": "6 S at 3.01 to 3.34 Å", "K2": "7 S at 3.23 to 3.60 Å", "K3": "5 S at 3.10 to 3.40 Å [distorted KS₅ square pyramid; 1 more S at 4.06 Å]", "K4": "6 S at 3.21 to 3.80 Å, 1 K at 3.51 Å and 3 Tl (1 at 3.54, 1 at 3.79 and 1 at 3.86 Å) [1 more S at 3.98 Å]", "Tl1 and Tl2": "4 S at 2.43 to 2.64 Å [TlS₄, with angles of 91 to 136°]", "S1": "1 Tl at 2.43 Å and 6 K at 3.07 to 3.80 Å", "S2": "1 Tl at 2.45 Å and 5 K at 3.21 to 3.48 Å", "S3 and S5": "2 Tl at 2.53 to 2.64 Å (85 to 89° apart) and 4 K at 3.05 to 3.57 Å", "S4": "2 Tl at 2.57 Å (103° apart) and 5 K at 3.01 to 3.55 Å"}, "shortest_distances_of_other_pairs_Å": {"Tl–Tl": 3.48}, "lowest_mixture_of_other_formulas": [{"formula": "K3TlS3", "space_group": "P2_1/c", "share_of_atoms": 0.636, "formation_energy_eV_per_atom": -1.063, "structure_is_by_analogy": true}, {"formula": "KTlS2", "space_group": "I4/mcm", "share_of_atoms": 0.364, "formation_energy_eV_per_atom": -0.794, "structure_is_by_analogy": true}], "energy_above_that_mixture_meV_per_atom": 4}, "structure": {"cell": {"a": 7.429, "b": 8.968, "c": 10.735, "alpha": 73.03, "beta": 70.6, "gamma": 87.98}, "sites": [["K", "2i", 0.0052, 0.2925, 0.4077], ["K", "2i", 0.0397, 0.6836, 0.0478], ["K", "2i", 0.2763, 0.9762, 0.1717], ["K", "2i", 0.3892, 0.3114, 0.5856], ["Tl", "2i", 0.3797, 0.8978, 0.6822], ["Tl", "2i", 0.471, 0.5341, 0.1566], ["S", "2i", 0.2223, 0.6217, 0.3289], ["S", "2i", 0.2509, 0.0235, 0.865], ["S", "2i", 0.2679, 0.0326, 0.4692], ["S", "2i", 0.2894, 0.6069, 0.7305], ["S", "2i", 0.2991, 0.3394, 0.0849]], "relaxed_in": "r²SCAN+rVV10", "before_relaxation": {"source": "a guess, made by putting other elements into another crystal's structure, and relaxing or resizing it with learned potentials", "space_group": "P-1", "cell": {"a": 7.533, "b": 9.059, "c": 10.846, "alpha": 73.28, "beta": 70.72, "gamma": 87.98}, "sites": [["K", "2i", 0.0077, 0.2966, 0.4129], ["K", "2i", 0.0382, 0.684, 0.052], ["K", "2i", 0.2854, 0.9821, 0.1657], ["K", "2i", 0.4174, 0.2992, 0.5933], ["Tl", "2i", 0.3745, 0.8966, 0.679], ["Tl", "2i", 0.4722, 0.527, 0.1571], ["S", "2i", 0.2237, 0.6298, 0.3158], ["S", "2i", 0.2528, 0.0172, 0.8639], ["S", "2i", 0.2727, 0.031, 0.4648], ["S", "2i", 0.2937, 0.6067, 0.7248], ["S", "2i", 0.2979, 0.3434, 0.0811]]}}, "notes_on_the_results": {"notes": ["Through its 4 S, each Tl shares an edge with 1 Tl, and a corner with 1 Tl (Tl–S–Tl 103°). That count leaves out K.", "No moments survive from a start with parallel spins.", "The band gap is direct, at Γ."], "on_the_method": {"known_error": "On compounds with a large volume per atom in our tests, it missed measured formation enthalpies by 0.06 eV per atom and volumes by 1.7% on average. Its competing phases and elements may have used any of our builds. Put on one zero, their energies agreed within 0.13 meV per atom in nine of ten, but about one magnetic run in fifty ended in another state."}}, "run_times": {"relaxation_and_ground_state": ["The learned potential PET-MAD, first guess at the structure, which DFT may not use (22 atoms): 14 s on 4 vCPUs (AMD EPYC).", "r²SCAN+rVV10 single point, 2 runs (22 atoms): 13 s (18 k-points, spin-polarised) and 21 s (75 k-points) on 16 vCPUs (Intel Xeon).", "r²SCAN+rVV10 single point (22 atoms, 12 k-points): 21 s on 4 vCPUs (Intel Xeon).", "r²SCAN+rVV10 relaxation (22 atoms, 18 k-points, 6 steps): 13 s on 16 vCPUs (Intel Xeon).", "r²SCAN+rVV10 single point with band energies, 2 runs (22 atoms, 18 k-points): 10 s (bands at 7 k-points) and 25 s (bands at 76 k-points) on 16 vCPUs (Intel Xeon).", "r²SCAN+rVV10+SOC single point with band energies (22 atoms, 12 k-points, bands at 11 k-points): 15 s on 16 vCPUs (Intel Xeon).", "Together these used 28 vCPU-minutes."]}}